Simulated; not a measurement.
{"subject": "A step of wet etching: the Si–Ge bond of Si(GeH₃)(SiH₃)(OH)–GeH₃, attacked in water by HO₂⁻, as an oxidant, with 3 further water molecules", "context": "The cluster is a free molecule that stands for one site of SiGe, with no lattice to hold it. The etchant is met in the SC-1 clean. Clusters and etchants are crossed systematically, so this needn't be a workable etch, and one step's rate isn't a film's etch rate.", "cluster_smiles": "O[Si:1]([SiH3])([GeH3])[GeH3:2]", "etchant_smiles": "[O-:3][OH:4]", "numbered_atoms": "1 is the centre, 2 leaves it, and 3 or an atom like it attacks, and parts from 4. Protons on N, O, S and halogens are free to move, so the names are of the starting forms.", "total_charge": -1, "method": {"search": "A learned potential (OrbMol-v2), with a correction for the solvent that we fitted to DFT, searched at random for the complexes, intermediates and saddles, with protons passing directly or by way of the other molecules. It kept only paths on which the named etchant breaks the named bond, though a water may bind the centre too, and which leave the cluster's other bonds whole. So an attack by another of the molecules, on another bond or on a capping group may be faster. Most of that search ran on a quicker network that we taught to copy the potential, which then refined the lowest. All structures are closed shells, so no path by way of radicals, or of the solid's own electrons and holes, was searched.", "structures_and_vibrations": "B3LYP-D4 in PySCF, in a C-PCM continuum of water with SMD's radii (but at least 2 Å for metals), then converged the lowest candidates, followed each saddle downhill to both its ends by relaxations in short steps, and gave the vibrations, by differences of its forces. Its basis is def2-SVP on H to F, and def2-TZVP on heavier atoms without the main groups' f functions, with diffuse functions on N, chalcogens and halogens. Every structure, vibration and energy here is from DFT or beyond. ", "energies": "Final energies are single points by PySCF, in the def2-TZVPD basis with density fitting, in SMD's continuum of water at 25 °C, with SMD18's radii for Br and I and at least 2 Å for each metal. Elements past Kr have def2's scalar-relativistic core potentials, and there is no other relativity, no spin–orbit coupling and no counterpoise correction. The second continuum is C-PCM, with 1.2 times the van der Waals radii (1.32 Å for H, and at least 2.4 Å for metals) and no surface tensions. The values in a vacuum are on the same structures. There most ions with two or more negative charges don't bind their last electrons, which only the basis holds in. CCSD(T) is a composite estimate of its basis limit in a vacuum, with ωB97M-V's solvation energy added: Hartree–Fock in quadruple zeta, MP2's correlation extrapolated from triple and quadruple zeta (both by PySCF), and Psi4's DLPNO-CCSD(T) less its local MP2 in triple zeta, with its normal cut-offs, but for a tight one on pairs and looser ones on triples. The bases are jun-cc-pV(n+d)Z for H, B to F and Al to Cl, cc-pwCVnZ for the d block, and aug-cc-pwCVnZ less its highest diffuse shell for the heavier p block, with core potentials from Cu on. The d block's outer cores and the heavier p block's d shells are correlated, and other cores are frozen. On 14 small reactions of ours, the local approximation was 0.014 eV (0.6% of their mean size) from canonical CCSD(T) on average, and at most 0.04 eV (3%), and bound every complex a little too weakly.", "charges_and_bond_orders": "Charges, Wiberg's bond orders (both in intrinsic atomic orbitals) and frontier levels are ωB97M-V's in SMD. Atoms are numbered by their lines in that point's own structure, and angles are in degrees.", "free_energies": "A free energy adds to each method's energy the zero-point and thermal terms of a rigid rotor and harmonic oscillator, with Grimme's free-rotor entropy for soft modes, at 1 mol/L. Each state is the lowest arrangement that was found for it, with no symmetry number or entropy of conformers, so values are for one bond. Changes of conformer and of hydrogen bonds, the moves of protons away from an intermediate's centre or within the reactants' and products' complexes, and a metal's uptake of water are all taken to be fast.", "barriers_and_rates": "The barrier is the largest rise in free energy along the path, from the separate reactants, their complex, or any intermediate that is reached before that rise's top. B3LYP-D4, with estimated thermal terms, judges which minima off the path are so reached. But where such a minimum seemed deep enough to raise the barrier, and its way in lay within about 30 kJ/mol of that top, ωB97M-V at 25 °C settles it for all methods. Every method's barrier is along the path that is lowest by ωB97M-V, which needn't be its own lowest. Rates are Eyring's, with no tunnelling or recrossing. The continuum is that of pure water at 25 °C at every temperature, which is a rough stand-in for a hot or concentrated bath, and its own entropy is counted in the energy. Bringing molecules together costs a gas's entropy here, so a barrier from the separate reactants probably grows too fast with temperature, by roughly 15 kJ/mol in 100 K, and these rates give no reliable activation energy."}, "known_errors": "These calculations missed their check against measurements, in every method. On 31 measured rates of molecules in water, ωB97M-V's barriers are 13 kJ/mol (17%) off on average, which is over a hundredfold in rate. It orders 49 of 53 clearly different pairs of molecules' rates rightly, but its differences are about as far off as the measured ones are large. Against 19 etch rates of Si, Ge and their compounds, each taken as one site's barrier, it's 27 kJ/mol (30%) off, and orders only 16 of 21 clear pairs rightly, so it doesn't predict selectivities. Its 22 activation energies are 30 kJ/mol (51%) too low on average. No molecule tested an oxidation, fluoride's attack on Si, or any bond of Si or Ge but Si–O, and nothing tested HfO₂, ZrO₂, a low-k film or any III–V compound but AlN. For bonds of Ge, ωB97M-V rightly makes SiGe slower than Si in TMAH, but with a barrier 40 kJ/mol (46%) too high. That of Ge in H₂O₂ is 57 (83%) too high, which wrongly makes it slower than Si there, though it really etches far faster. In our oxidations by peroxides, ωB97M-V is on average 14 kJ/mol (about 12% of the barrier) above CCSD(T) at 100 highest saddles whose O–O is over 1.7 Å, by up to 49, but on average level with it at 292 shorter ones. So a barrier with a long O–O is probably too high, and its choice between two mechanisms with unlike O–O lengths is unreliable. The products' complex is the lowest oxidised form that was found, which may lie further steps beyond the last saddle. In our own tests, three new searches in place of the one, with an earlier and less thorough way of following them up, moved 102 barriers by 4 kJ/mol (6%) on average, 13 of them by over 10, and by at most 26. Converging and vibrating the structures again in a triple-zeta basis on every atom moved 21 smaller cases' barriers by 1.2 kJ/mol (1.4%) on average, and by at most 4. The forces leave out the grid's response. Adding it, on a finer grid, moved 34 structures' free energies by 0.3 kJ/mol on average (0.4% of a typical barrier), and by at most 3.", "separate_reactants": {"about": "The zero of every level is the cluster alone at 1 mol/L, and the etchant together with its waters at 1 mol/L, each in the continuum. The etchant's waters are arranged as in a further search, for forms with fewer hydrogen bonds, whose softer vibrations lower the free energy. ", "cluster": {"centre": "Si2", "centre's_charge": 0.59, "centre's_neighbours": [{"atoms": "Si2–Ge5", "group": "GeH₃, which leaves", "length_ang": 2.4, "bond_order": 0.94, "charge": 0.19}, {"atoms": "Si2–O1", "group": "OH", "length_ang": 1.681, "bond_order": 0.74, "charge": -0.9, "hydrogen_bonds_accepted": 0, "angle_from_the_leaving_atom": 111}, {"atoms": "Si2–Si3", "group": "SiH₃", "length_ang": 2.346, "bond_order": 0.97, "charge": 0.39, "angle_from_the_leaving_atom": 110}, {"atoms": "Si2–Ge4", "group": "GeH₃", "length_ang": 2.4, "bond_order": 0.94, "charge": 0.19, "angle_from_the_leaving_atom": 109}], "highest_filled_eV": -9.068, "lowest_empty_eV": 0.81}, "etchant_with_its_waters": {"molecules": "HO₂⁻ + 3 H₂O", "highest_filled_eV": -8.871, "imaginary_modes_counted_as_real_per_cm": ["54i"]}}, "mechanism": "oxidation in several steps", "lowest_path_found": [{"point": "the reactants' complex", "molecules": "Ge₂Si₂H₉O⁻ + H₂O₂ + 3 H₂O", "free_energy_at_25_C_kJ_per_mol": {"ωB97M-V": -0.5, "PBE0-D3(BJ)": -5.1, "r²SCAN-D4": -8.1, "LC-ωPBE-D3(BJ)": 1.6, "ωB97M-V in C-PCM": -7.2}, "energy_without_thermal_terms_by_ωB97M-V_kJ_per_mol": -73.2, "centre": "Si2", "centre's_charge": 0.64, "centre's_neighbours": [{"atoms": "Si2–Ge5", "group": "GeH₃, which leaves", "length_ang": 2.408, "bond_order": 0.92, "charge": 0.15}, {"atoms": "Si2–O1", "group": "O", "length_ang": 1.624, "bond_order": 0.89, "charge": -1.0, "hydrogen_bonds_accepted": 3, "angle_from_the_leaving_atom": 111}, {"atoms": "Si2–Si3", "group": "SiH₃", "length_ang": 2.358, "bond_order": 0.94, "charge": 0.33, "angle_from_the_leaving_atom": 107}, {"atoms": "Si2–Ge4", "group": "GeH₃", "length_ang": 2.406, "bond_order": 0.92, "charge": 0.16, "angle_from_the_leaving_atom": 107}]}, {"point": "saddle 1", "what": "Between the two ends of its descents, Si2–O6 forms.", "unstable_mode_per_cm": "89i", "that_mode_mostly_changes": ["Si2–O6"], "free_energy_at_25_C_kJ_per_mol": {"ωB97M-V": 31.5, "PBE0-D3(BJ)": 37.7, "r²SCAN-D4": 30.2, "LC-ωPBE-D3(BJ)": 41.0, "ωB97M-V in C-PCM": 23.9}, "energy_without_thermal_terms_by_ωB97M-V_kJ_per_mol": -47.1, "centre": "Si2", "centre's_charge": 0.67, "centre's_neighbours": [{"atoms": "Si2–Ge5", "group": "GeH₃, which leaves", "length_ang": 2.433, "bond_order": 0.87, "charge": 0.12}, {"atoms": "Si2–O1", "group": "OH", "length_ang": 1.687, "bond_order": 0.72, "charge": -0.88, "hydrogen_bonds_accepted": 1, "angle_from_the_leaving_atom": 97}, {"atoms": "Si2–Si3", "group": "SiH₃", "length_ang": 2.343, "bond_order": 0.94, "charge": 0.36, "angle_from_the_leaving_atom": 105}, {"atoms": "Si2–Ge4", "group": "GeH₃", "length_ang": 2.4, "bond_order": 0.92, "charge": 0.17, "angle_from_the_leaving_atom": 100}, {"atoms": "Si2–O6", "group": "O(O)", "length_ang": 2.359, "bond_order": 0.17, "charge": -0.54, "hydrogen_bonds_accepted": 2, "angle_from_the_leaving_atom": 176}]}, {"point": "intermediate 1", "what": "an adduct", "molecules": "Ge₂Si₂H₁₁O₃⁻ + 3 H₂O", "free_energy_at_25_C_kJ_per_mol": {"ωB97M-V": 10.0, "PBE0-D3(BJ)": 15.8, "r²SCAN-D4": 4.4, "LC-ωPBE-D3(BJ)": 29.0, "ωB97M-V in C-PCM": -1.9}, "energy_without_thermal_terms_by_ωB97M-V_kJ_per_mol": -69.9, "centre": "Si2", "centre's_charge": 0.86, "centre's_neighbours": [{"atoms": "Si2–Ge5", "group": "GeH₃, which leaves", "length_ang": 2.635, "bond_order": 0.63, "charge": -0.09}, {"atoms": "Si2–O1", "group": "OH", "length_ang": 1.71, "bond_order": 0.67, "charge": -0.86, "hydrogen_bonds_accepted": 1, "angle_from_the_leaving_atom": 90}, {"atoms": "Si2–Si3", "group": "SiH₃", "length_ang": 2.348, "bond_order": 0.92, "charge": 0.32, "angle_from_the_leaving_atom": 89}, {"atoms": "Si2–Ge4", "group": "GeH₃", "length_ang": 2.415, "bond_order": 0.88, "charge": 0.14, "angle_from_the_leaving_atom": 88}, {"atoms": "Si2–O6", "group": "O(O)", "length_ang": 1.809, "bond_order": 0.48, "charge": -0.55, "hydrogen_bonds_accepted": 1, "angle_from_the_leaving_atom": 173}]}, {"point": "saddle 2", "what": "Between the two ends of its descents, Ge5–O6 forms, Si2–Ge5 breaks, O6–O7 breaks and H11 moves from O1 to O7.", "unstable_mode_per_cm": "409i", "that_mode_mostly_changes": ["O6–O7", "Ge5–O6"], "free_energy_at_25_C_kJ_per_mol": {"ωB97M-V": 31.4, "PBE0-D3(BJ)": 22.3, "r²SCAN-D4": -4.7, "LC-ωPBE-D3(BJ)": 59.0, "ωB97M-V in C-PCM": 17.7}, "energy_without_thermal_terms_by_ωB97M-V_kJ_per_mol": -45.7, "centre": "Si2", "centre's_charge": 0.89, "centre's_neighbours": [{"atoms": "Si2–Ge5", "group": "GeH₃, which leaves", "length_ang": 2.61, "bond_order": 0.57, "charge": 0.06}, {"atoms": "Si2–O1", "group": "OH", "length_ang": 1.735, "bond_order": 0.58, "charge": -0.91, "hydrogen_bonds_accepted": 1, "angle_from_the_leaving_atom": 162}, {"atoms": "Si2–Si3", "group": "SiH₃", "length_ang": 2.352, "bond_order": 0.91, "charge": 0.3, "angle_from_the_leaving_atom": 91}, {"atoms": "Si2–Ge4", "group": "GeH₃", "length_ang": 2.419, "bond_order": 0.88, "charge": 0.12, "angle_from_the_leaving_atom": 90}, {"atoms": "Si2–O6", "group": "O(O)", "length_ang": 1.731, "bond_order": 0.63, "charge": -0.58, "hydrogen_bonds_accepted": 0, "angle_from_the_leaving_atom": 68}], "other_changing_bonds": [{"atoms": "Ge5–O6", "length_ang": 2.543, "bond_order": 0.16}, {"atoms": "O6–O7", "length_ang": 1.617, "bond_order": 0.82}]}, {"point": "the products' complex", "molecules": "Ge₂Si₂H₉O₂⁻ + 4 H₂O", "free_energy_at_25_C_kJ_per_mol": {"ωB97M-V": -435.5, "PBE0-D3(BJ)": -418.5, "r²SCAN-D4": -430.9, "LC-ωPBE-D3(BJ)": -425.2, "ωB97M-V in C-PCM": -438.7}, "energy_without_thermal_terms_by_ωB97M-V_kJ_per_mol": -513.1, "centre": "Si2", "centre's_charge": 1.13, "centre's_neighbours": [{"atoms": "Si2–Ge5", "group": "GeH₃(O), which leaves", "length_ang": 3.206, "bond_order": 0, "charge": 0.82}, {"atoms": "Si2–O1", "group": "O", "length_ang": 1.599, "bond_order": 0.98, "charge": -1.05, "hydrogen_bonds_accepted": 2}, {"atoms": "Si2–Si3", "group": "SiH₃", "length_ang": 2.363, "bond_order": 0.89, "charge": 0.28}, {"atoms": "Si2–Ge4", "group": "GeH₃", "length_ang": 2.416, "bond_order": 0.86, "charge": 0.09}, {"atoms": "Si2–O6", "group": "O(Ge)", "length_ang": 1.672, "bond_order": 0.68, "charge": -0.97, "hydrogen_bonds_accepted": 1}]}], "barrier": {"at_25_C_kJ_per_mol": {"ωB97M-V": 32.1, "PBE0-D3(BJ)": 42.8, "r²SCAN-D4": 38.3, "LC-ωPBE-D3(BJ)": 59.0, "ωB97M-V in C-PCM": 31.1}, "range_over_the_methods_kJ_per_mol": 27.9, "that_range_as_percent_of_ωB97M-V's_barrier": 87, "by_ωB97M-V_it_runs": "from the reactants' complex to saddle 1", "its_parts_by_ωB97M-V_kJ_per_mol": {"energy_in_a_vacuum": 14.2, "the_continuum": 11.9, "zero_point_energy": 0.5, "thermal_enthalpy": -2.9, "minus_T_times_entropy": 8.4}, "the_same_rise_by_the_structures'_B3LYP-D4_kJ_per_mol": 48.8}, "rates": [{"celsius": 25, "barrier_by_ωB97M-V_kJ_per_mol": 32.1, "log10_of_the_rate_per_second_with_1_mol_per_L_of_etchant": {"ωB97M-V": 7.2, "PBE0-D3(BJ)": 5.3, "r²SCAN-D4": 6.1, "LC-ωPBE-D3(BJ)": 2.5, "ωB97M-V in C-PCM": 7.3}, "log10_of_the_dilute_rate_constant_from_the_separate_reactants_by_ωB97M-V_L_per_mol_s": 7.3}, {"celsius": 80, "barrier_by_ωB97M-V_kJ_per_mol": 43.7, "log10_of_the_rate_per_second_with_1_mol_per_L_of_etchant": {"ωB97M-V": 6.4, "PBE0-D3(BJ)": 5.5, "r²SCAN-D4": 6.6, "LC-ωPBE-D3(BJ)": 2.3, "ωB97M-V in C-PCM": 7.6}}], "net_reaction": {"about": "That bond's reaction with the neutral reagent, between separate molecules in the continuum with no explicit water, each at 1 mol/L but for water, which is pure. The path's own products may differ from these, as by taking up water. Against eight measured equilibria, ωB97M-V's net reactions are 28 kJ/mol (109%) too favourable for the four in which HF replaces a borate's OH, and 6 (47%) off on average for the rest.", "smiles": "OO + O[Si]([SiH3])([GeH3])[GeH3] >> O + O[Si]([SiH3])([GeH3])[O][GeH3]", "free_energy_at_25_C_kJ_per_mol": {"ωB97M-V": -444.9, "PBE0-D3(BJ)": -422.3, "r²SCAN-D4": -433.7, "LC-ωPBE-D3(BJ)": -438.1, "CCSD(T)": -450.2, "ωB97M-V in C-PCM": -442.2}, "energy_without_thermal_terms_by_ωB97M-V_kJ_per_mol": -458.8}, "starts_in_the_search": 8821, "series": ["Si(OH)–GeH₃, with SiH₃ or GeH₃ on the centre, in which what changes is the number of GeH₃ groups on the centre", "Si(GeH₃)(SiH₃)(OH)–GeH₃ with each etchant"], "structures_ang": {"the separate cluster": ["O -1.210 1.393 1.135", "Si -0.273 0.333 0.229", "Si 0.037 1.386 -1.844", "Ge -1.386 -1.772 -0.071", "Ge 1.848 -0.059 1.283", "H -1.451 1.127 2.036", "H 0.862 0.504 -2.712", "H 0.740 2.688 -1.684", "H -1.265 1.635 -2.519", "H -1.662 -2.449 1.289", "H -2.736 -1.600 -0.801", "H -0.504 -2.723 -0.908", "H 2.630 1.258 1.482", "H 1.662 -0.716 2.669", "H 2.707 -1.005 0.417"], "the reactants' complex": ["O 0.449 0.469 -0.744", "Si -0.922 -0.350 -0.449", "Si -2.828 0.769 -1.272", "Ge -0.930 -2.543 -1.440", "Ge -1.271 -0.653 1.914", "O 2.664 -0.853 -0.784", "O 2.510 -1.684 0.389", "O 2.928 0.133 2.340", "O 1.287 1.995 1.250", "O 0.315 2.494 -2.464", "H 1.784 -0.336 -0.803", "H -2.844 0.849 -2.760", "H -2.910 2.164 -0.752", "H -4.071 0.061 -0.852", "H -0.606 -2.491 -2.953", "H -2.319 -3.214 -1.302", "H 0.097 -3.502 -0.795", "H -1.394 0.701 2.658", "H -2.565 -1.448 2.216", "H -0.105 -1.419 2.582", "H 2.716 -1.052 1.132", "H 3.828 0.492 2.336", "H 2.354 0.868 1.993", "H 0.939 1.445 0.484", "H 0.520 2.129 1.827", "H 0.004 3.243 -1.935", "H 0.370 1.734 -1.817"], "saddle 1": ["O -0.367 -0.711 1.754", "Si 0.774 -0.360 0.562", "Si 1.243 -2.062 -0.978", "Ge 0.953 1.822 -0.420", "Ge 2.711 -0.320 2.034", "O -1.188 -0.389 -0.746", "O -2.152 -1.338 -0.190", "O -2.638 1.761 -0.128", "O -1.494 -0.461 -3.386", "O -1.802 1.649 2.549", "H -1.202 -1.039 1.354", "H 1.387 -1.506 -2.352", "H 0.133 -3.057 -1.003", "H 2.494 -2.820 -0.684", "H 2.446 2.088 -0.738", "H 0.172 2.019 -1.739", "H 0.504 2.934 0.555", "H 4.038 -0.123 1.250", "H 2.692 0.813 3.099", "H 2.903 -1.635 2.840", "H -1.892 -2.185 -0.594", "H -2.254 2.524 -0.583", "H -2.072 0.983 -0.412", "H -1.359 -0.440 -2.394", "H -0.652 -0.785 -3.737", "H -1.235 0.858 2.452", "H -2.141 1.782 1.635"], "intermediate 1": ["O 0.734 0.771 -0.926", "Si -0.415 -0.455 -0.608", "Si -0.291 -2.496 -1.763", "Ge -2.285 -0.108 0.880", "Ge -1.926 0.488 -2.550", "O 0.521 -0.966 0.854", "O 1.871 -1.441 0.550", "O 0.597 0.611 3.081", "O 1.459 2.444 1.159", "O 3.562 0.659 1.046", "H 0.594 1.262 -1.748", "H 0.374 -2.321 -3.088", "H 0.411 -3.619 -1.075", "H -1.677 -2.966 -2.049", "H -2.519 1.409 1.094", "H -3.577 -0.646 0.214", "H -2.223 -0.741 2.295", "H -3.093 -0.425 -3.060", "H -1.199 0.859 -3.894", "H -2.690 1.825 -2.238", "H 2.441 -0.647 0.730", "H 0.556 -0.019 2.317", "H -0.315 0.660 3.405", "H 1.076 1.963 1.927", "H 1.128 1.935 0.383", "H 2.921 1.405 1.144", "H 3.965 0.557 1.922"], "saddle 2": ["O -0.687 -1.520 0.521", "Si 0.140 -0.708 -0.770", "Si 0.131 -2.345 -2.458", "Ge -1.593 0.912 -1.243", "Ge 1.850 0.748 -2.101", "O 1.624 -0.508 0.099", "O 1.727 -1.312 1.497", "O 1.664 0.941 3.048", "O -0.745 2.014 2.370", "O -2.364 -0.177 2.156", "H -0.012 -1.772 1.191", "H 1.370 -3.178 -2.400", "H 0.094 -1.733 -3.817", "H -1.017 -3.297 -2.384", "H -1.294 2.305 -0.624", "H -1.709 1.163 -2.768", "H -3.021 0.537 -0.760", "H 2.311 2.083 -1.439", "H 1.229 1.213 -3.462", "H 3.182 0.056 -2.531", "H 1.721 -0.530 2.108", "H 0.787 1.352 2.828", "H 1.634 0.781 4.003", "H -0.692 2.376 1.471", "H -1.371 1.250 2.292", "H -1.801 -0.699 1.523", "H -3.157 0.050 1.647"], "the products' complex": ["O -1.018 -0.760 0.940", "Si -0.584 -0.564 -0.586", "Si -0.425 -2.628 -1.726", "Ge -2.170 0.869 -1.714", "Ge 1.795 0.991 -2.069", "O 0.916 0.164 -0.704", "O 0.601 -1.754 2.734", "O 2.320 0.170 1.694", "O 0.871 2.349 2.740", "O -1.721 1.458 2.164", "H -0.046 -1.429 2.028", "H 0.566 -3.535 -1.075", "H 0.002 -2.463 -3.145", "H -1.730 -3.348 -1.747", "H -1.798 1.200 -3.182", "H -3.583 0.235 -1.765", "H -2.336 2.232 -0.991", "H 1.093 2.337 -2.301", "H 1.703 0.073 -3.298", "H 3.228 1.147 -1.549", "H 0.817 -2.664 2.482", "H 1.842 -0.558 2.155", "H 1.888 0.185 0.810", "H 1.419 1.609 2.394", "H -0.054 2.074 2.545", "H -1.478 0.599 1.691", "H -2.116 2.012 1.473"]}, "run_times": ["search by a learned potential (OrbMol-v2) plus a model of solvation (27 atoms): 824 s on 32 vCPUs (AMD EPYC).", "convergence of saddles, with the descents to their ends, by B3LYP-D4 in C-PCM water, in PySCF, 2 runs (27 atoms): 706 to 1,125 s each on 8 vCPUs (AMD EPYC).", "relaxation of the lowest candidates by B3LYP-D4 in C-PCM water, in PySCF, 5 runs (15 to 27 atoms): 229 to 721 s each on 8 vCPUs (AMD EPYC, Intel Xeon).", "vibrations by B3LYP-D4 in C-PCM water, in PySCF, 5 runs (27 atoms): 521 to 763 s each on 32 vCPUs (AMD EPYC, Intel Xeon).", "search by a learned potential (OrbMol-v2) plus a model of solvation, 3 runs (12 to 16 atoms): 99 to 329 s each on 16 vCPUs (AMD EPYC).", "vibrations by B3LYP-D4 in C-PCM water, in PySCF, 2 runs (15 to 16 atoms): 179 to 268 s each on 16 vCPUs (AMD EPYC, Intel Xeon).", "relaxation of the lowest candidates by B3LYP-D4 in C-PCM water, in PySCF, 3 runs (3 to 12 atoms): 17 to 139 s each on 4 vCPUs (AMD EPYC).", "vibrations by B3LYP-D4 in C-PCM water, in PySCF, 3 runs (3 to 12 atoms): 7 to 170 s each on 4 vCPUs (AMD EPYC).", "search by a learned potential (OrbMol-v2) plus a model of solvation, 2 runs (3 to 4 atoms): 10 to 60 s each on 4 vCPUs (AMD EPYC).", "def2-TZVPD single points in PySCF, in four functionals in SMD water, and in ωB97M-V also in C-PCM and a vacuum, 10 runs (3 to 27 atoms): 18 to 1,678 s each on 4 vCPUs (AMD EPYC, Intel Xeon)."]}